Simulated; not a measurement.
{"formula": "LaSn5", "space_group": "Immm", "property": "relaxed structure and formation energy", "method": {"name": "r²SCAN", "program": "dft", "known_error": "On alloys and other crystals with few anions or none in our tests, it missed measured formation enthalpies by 0.05 eV per atom and volumes by 1.5% on average. Its competing phases and elements may have used any of our builds. Put on one zero, their energies agreed within 0.13 meV per atom in nine of ten, but about one magnetic run in fifty ended in another state."}, "notes": ["A learned potential took the relaxation's first steps, and DFT finished it. No distortion of lower symmetry was looked for, except any that an order of spins or orbitals brings, so the crystal may be unstable against one.", "The values with spin–orbit coupling rest on a further run, with no atom moved. All the others leave it out.", "The hull is built from a list of measured and predicted phases of these elements, in the same method. Most of those were relaxed by a learned potential and then loosely by DFT, which in a few left the potential's cell as it was.", "The states at the Fermi level are averaged over about 0.1 eV.", "A label such as Sn1 counts that element's sites, in the structure's order.", "The formation energy is relative to double hcp La and grey Sn.", "Our list of phases has no other structure of this formula, so none was compared.", "r²SCAN puts grey tin, the reference for Sn, about 0.1 eV per atom too far below white tin, the metal (against the real difference in Mehl et al., arXiv:2010.07168). So a metal's formation energy can be about 0.1 eV too high for each Sn atom, as our fit to measured intermetallics also finds, with a wide scatter. That changes its energy above the hull only where elemental Sn is a competing phase."], "values": {"formation_energy_eV_per_atom": -0.338, "energy_above_hull_meV_per_atom": 36, "cohesive_energy_eV_per_atom": 3.71, "band_gap_eV": 0.0, "states_at_fermi_level_per_eV_per_atom": 0.49, "unenhanced_sommerfeld_coefficient_mJ_per_K2_per_mol_of_atoms": 1.14, "density_g_per_cm3": 7.14, "volume_Å3_per_atom": 28.4, "magnetic_order": "none", "formation_energy_with_spin_orbit_eV_per_atom": -0.339, "band_gap_with_spin_orbit_eV": 0.0, "states_at_fermi_level_with_spin_orbit_per_eV_per_atom": 0.48, "dimensions_of_bonding": 3, "is_polar": false, "nearest_neighbours_Å": {"Sn–Sn": 2.96, "La–Sn": 3.44}, "neighbours": {"La": "14 Sn (2 at 3.44, 8 at 3.49 and 4 at 3.98 Å)", "Sn1": "8 Sn at 3.24 Å and 2 La at 3.44 Å", "Sn2": "7 Sn at 2.96 to 3.92 Å and 3 La (2 at 3.49 and 1 at 3.98 Å)"}, "lowest_mixture_of_other_formulas": [{"formula": "La2Sn5", "space_group": "Cmmm", "share_of_atoms": 0.583, "formation_energy_eV_per_atom": -0.641, "structure_is_from": "the Materials Project"}, {"formula": "Sn", "share_of_atoms": 0.417}], "energy_above_that_mixture_meV_per_atom": 36}, "structure": {"cell": {"a": 4.495, "b": 6.883, "c": 11.014}, "sites": [["La", "2a", 0, 0, 0], ["Sn", "2d", 0.5, 0, 0.5], ["Sn", "8l", 0, 0.2149, 0.3358]], "relaxed_in": "r²SCAN", "before_relaxation": {"source": "a calculated one, made by putting other elements into a structure from the Materials Project or the Crystallography Open Database and relaxing it with the learned potential PET-OMat", "space_group": "Immm", "cell": {"a": 4.484, "b": 6.973, "c": 11.037}, "sites": [["La", "2a", 0, 0, 0], ["Sn", "2d", 0.5, 0, 0.5], ["Sn", "8l", 0, 0.2153, 0.3369]]}}, "notes_on_the_results": {"notes": ["The relaxed crystal is itself among the listed phases, one from Alexandria.", "No moments survive from a start with parallel spins."]}, "run_times": {"relaxation_and_ground_state": ["The learned potential PET-MAD, first guess at the structure, which DFT may not use (6 atoms): 11 s on 4 vCPUs (AMD EPYC).", "r²SCAN single point, 4 runs (6 atoms): from 8 s (48 k-points, spin-polarised) to 17 s (576 k-points) on 4 vCPUs (AMD EPYC), summing to 45 s.", "r²SCAN relaxation (6 atoms, 240 k-points, 6 steps): 19 s on 4 vCPUs (AMD EPYC).", "r²SCAN relaxation (6 atoms, 576 k-points, 5 steps): 11 s on 16 vCPUs (AMD EPYC).", "r²SCAN single point with band energies (6 atoms, 288 k-points, bands at 233 k-points): 9 s on 16 vCPUs (AMD EPYC).", "r²SCAN single point with density of states (6 atoms, 128 k-points, 1,024-point k-mesh for the density of states): 13 s on 4 vCPUs (AMD EPYC).", "r²SCAN+SOC single point with density of states (6 atoms, 128 k-points, 1,024-point k-mesh for the density of states): 18 s on 16 vCPUs (AMD EPYC).", "Together these used 16 vCPU-minutes."]}}